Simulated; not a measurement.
{"formula": "Sr2Ti6O13", "space_group": "C2/m", "property": "Raman spectrum", "method": {"name": "harmonic modes at Γ, from force constants by displacements in r²SCAN+U", "program": "The DFT code, with our own scripts for the modes and their symmetries", "known_error": "In our tests on 11 magnets with a gap, ten of them with a U, half of 62 measured Raman lines were met within 1.2%, and nine in ten within 3.8%."}, "notes": ["Only a few kinds of bond are examined in naming a mode's motion, so it may also stretch others.", "The magnetic order has less symmetry than the atoms, and the modes are averaged over its domains, so any splitting that it causes is left out.", "Scattering by magnons is left out.", "The remaining notes are on the crystal's structure and ground state.", "r²SCAN+U can choose the wrong magnetic order, or give one to a crystal that really has none.", "A U can give moments to a compound with one d electron that really has none, as it does the metal SrVO₃, and VO₂, whose ions really pair."], "structure": {"cell": {"a": 14.824, "b": 3.894, "c": 9.112, "beta": 98.34}, "sites": [["Sr", "4i", 0.4514, 0, 0.2212], ["Ti", "4i", 0.1209, 0, 0.0982], ["Ti", "4i", 0.1644, 0, 0.4436], ["Ti", "4i", 0.2446, 0, 0.7746], ["O", "2a", 0, 0, 0], ["O", "4i", 0.0648, 0, 0.2995], ["O", "4i", 0.1249, 0, 0.6205], ["O", "4i", 0.1656, 0, 0.9152], ["O", "4i", 0.2362, 0, 0.2493], ["O", "4i", 0.3005, 0, 0.5692], ["O", "4i", 0.376, 0, 0.8863]], "relaxed_in": "r²SCAN+U (U = 1.4 eV on Ti)", "starting_structure": "a measured one from the Crystallography Open Database"}, "values": {"lines_allowed_by_symmetry": 30, "strongest_line_cm-1": null, "strongest_line_percent_of_area": null, "strongest_line_efficiency_1e-9_per_cm_per_sr": null, "total_efficiency_1e-9_per_cm_per_sr": null, "lines": [{"frequency_cm-1": 77, "symmetry": "Ag", "kinetic_energy_and_motion": "Sr 96%"}, {"frequency_cm-1": 83, "symmetry": "Bg", "kinetic_energy_and_motion": "Sr 95%"}, {"frequency_cm-1": 91, "symmetry": "Ag", "kinetic_energy_and_motion": "Sr 93%"}, {"frequency_cm-1": 141, "symmetry": "Ag", "kinetic_energy_and_motion": "Ti 59%, O 39%"}, {"frequency_cm-1": 158, "symmetry": "Bg", "kinetic_energy_and_motion": "Ti 75%, O 22%"}, {"frequency_cm-1": 169, "symmetry": "Bg", "kinetic_energy_and_motion": "Ti 80%, O 19%"}, {"frequency_cm-1": 172, "symmetry": "Ag", "kinetic_energy_and_motion": "Ti 56%, O 43%"}, {"frequency_cm-1": 188, "symmetry": "Bg", "kinetic_energy_and_motion": "Ti 58%, O 42%"}, {"frequency_cm-1": 218, "symmetry": "Ag", "kinetic_energy_and_motion": "Ti 56%, O 43%"}, {"frequency_cm-1": 233, "symmetry": "Bg", "kinetic_energy_and_motion": "O 83%, Ti 17%"}, {"frequency_cm-1": 248, "symmetry": "Ag", "kinetic_energy_and_motion": "Ti 54%, O 44%"}, {"frequency_cm-1": 263, "symmetry": "Bg", "kinetic_energy_and_motion": "O 66%, Ti 34%"}, {"frequency_cm-1": 272, "symmetry": "Ag", "kinetic_energy_and_motion": "Ti 52%, O 48%"}, {"frequency_cm-1": 285, "symmetry": "Ag", "kinetic_energy_and_motion": "O 85%"}, {"frequency_cm-1": 300, "symmetry": "Bg", "kinetic_energy_and_motion": "O 91%"}, {"frequency_cm-1": 312, "symmetry": "Ag", "kinetic_energy_and_motion": "O 70%, Ti 29%"}, {"frequency_cm-1": 343, "symmetry": "Ag", "kinetic_energy_and_motion": "O 56%, Ti 44%"}, {"frequency_cm-1": 376, "symmetry": "Ag", "kinetic_energy_and_motion": "O 69%, Ti 31%"}, {"frequency_cm-1": 398, "symmetry": "Ag", "kinetic_energy_and_motion": "O 84%, Ti 16%"}, {"frequency_cm-1": 422, "symmetry": "Ag", "kinetic_energy_and_motion": "O 78%, Ti 22%; stretches Ti–O"}, {"frequency_cm-1": 469, "symmetry": "Ag", "kinetic_energy_and_motion": "O 77%, Ti 23%"}, {"frequency_cm-1": 478, "symmetry": "Ag", "kinetic_energy_and_motion": "O 93%"}, {"frequency_cm-1": 512, "symmetry": "Ag", "kinetic_energy_and_motion": "O 58%, Ti 41%; stretches Ti–O"}, {"frequency_cm-1": 534, "symmetry": "Bg", "kinetic_energy_and_motion": "O 89%; stretches Ti–O"}, {"frequency_cm-1": 534, "symmetry": "Ag", "kinetic_energy_and_motion": "O 69%, Ti 30%; stretches Ti–O"}, {"frequency_cm-1": 539, "symmetry": "Bg", "kinetic_energy_and_motion": "O 95%; stretches Ti–O"}, {"frequency_cm-1": 629, "symmetry": "Ag", "kinetic_energy_and_motion": "O 71%, Ti 29%; stretches Ti–O"}, {"frequency_cm-1": 645, "symmetry": "Bg", "kinetic_energy_and_motion": "O 90%; stretches Ti–O"}, {"frequency_cm-1": 707, "symmetry": "Ag", "kinetic_energy_and_motion": "O 87%; stretches Ti–O"}, {"frequency_cm-1": 769, "symmetry": "Ag", "kinetic_energy_and_motion": "O 83%, Ti 17%; stretches Ti–O"}], "optical_modes_by_where_symmetry_allows_them": {"Raman": "20Ag + 10Bg", "infrared": "10Au + 20Bu"}}, "ground_state": {"method": "r²SCAN+U", "program": "dft", "energy_above_hull_meV_per_atom": 16, "magnetic_order": "antiferromagnetic"}, "notes_on_the_results": {"notes": ["The lines' areas aren't calculated. The DFT code gives a magnet's only in a GGA, and in PBEsol without a U this one has no gap, or almost none.", "A separate calculation of its harmonic spectrum, by frozen waves, found no imaginary mode at its own wavevectors."]}, "run_times": {"this_property": ["r²SCAN+U finite-difference Γ-point phonons with their ground state (42 atoms, 48 k-points, spin-polarised): 88 min on 16 vCPUs (AMD EPYC).", "PBEsol single point (42 atoms, 3×3×3 k-mesh, spin-polarised): 37 s on 16 vCPUs (AMD EPYC).", "Together these used 24 vCPU-hours."]}}